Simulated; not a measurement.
{"material": "Ca3Ni7B2", "space_group": "R-3m (166)", "method": "Plane-wave PAW DFT in our DFT code, on a perfect, fully ordered crystal, which may really be disordered, or stable only at another pressure or temperature. The main method, r²SCAN, relaxed it at 0 K within its space group, and searched its primitive cell for a lower electronic or magnetic state. Its Fermi surface is in r²SCAN, PBEsol, LAK (the meta-GGA of Lebeda, Aschebrock and Kümmel) and HSE06, all from that structure and any moments, with no further search. Spin–orbit coupling is left out unless it's named. The interpolated bands were cut into sheets at a row of energies, for a thermal mean at 295 K, and Chambers's formula was summed over the electrons' semiclassical orbits on them, without magnetic breakdown. Except in any section on phonons, the scattering isn't calculated. Every state is assumed to have either the same mean free path λ or the same relaxation time, whose size then cancels from the weak-field Hall coefficient.", "definitions": "The Hall tensor R is that of E = (R B) × J, and is negative for electrons. Its mean is a third of its trace. The Hall density is 1/|eR|, from that mean, and counts the carriers only for a single round pocket. ρλ is the resistivity times an equal path, and its mean is that of the mean conductivity. The Hall mobility is the size of the mean R over the mean resistivity, so in an anisotropic metal it mixes directions. It's left out where the anisotropy is extreme, or puts it above the mobility for every choice of axes. The ballistic conductance is per area of the named plane. x lies along a, y in the plane of a and b, and z at right angles to both.", "tests": "Our tests, as shares of a Hall tensor's largest component (or of 0.5e-10 m³/C, if that is more), for assumed scattering: in the main method, finer meshes and sheets moved about 4,000 metals' tensors at 0 K by a median 0.3%, about one in 100 by over 10%, and the worst by 56%. Our own sum over the triangles stands in for the orbits where the usual sheets failed, where ρλ differs over tenfold between directions, or where the tensors at 0 and 295 K lie very far apart. In PBEsol, VASP with BoltzTraP2 repeated 131 cells of up to 8 atoms within a median 2.5% for equal paths and 5% for equal times, though a tenth were over about 20% off, and the worst 73%. The finer settings moved the mean transverse magnetoresistance at 100 T nm by a median 0.3% of itself and up to 20%, where it's over 0.001%. HSE06's k-mesh is twice as coarse as the others', and neither it nor the phonons' meshes were tested.", "lab_check": "Our Hall coefficients missed their lab check, which was fixed beforehand for equal paths. In 15 nonmagnetic compounds at room temperature, two of them silicides and none an aluminide, the main method's differed from the measured ones by a median 59%, with one sign wrong, and 5 of 14 elements' signs were wrong too. For equal times the compounds' differed by 57%, with no sign wrong. With the phonons' own scattering they differed by 39%, with no sign wrong, in the 14 that gave a value. Most of the measurements are of films or were read off figures, and three doubtful ones were left out. Other studies of three of our worst misses, which we looked for only afterwards, differ from those used by up to tenfold and lie nearer to ours, so these figures may overstate our errors up to twofold.", "doubts": ["Some of these results are doubtful; see the notes after them."], "with_the_phonons'_scattering": "Its phonons weren't calculated, so its stability is unchecked too.", "Hall_coefficient_at_295_K_for_assumed_scattering_1e-10_m3_C": {"r²SCAN": {"equal_mean_free_paths": {"field along a": -12.3, "field along c": 0.394, "mean": -8.05}, "equal_relaxation_times": {"field along a": -10.2, "field along c": 5.72, "mean": -4.88}}, "PBEsol": {"equal_mean_free_paths": {"field along a": -12.4, "field along c": 0.998, "mean": -7.96}, "equal_relaxation_times": {"field along a": -10.3, "field along c": 5.1, "mean": -5.17}}, "LAK": {"equal_mean_free_paths": {"field along a": -13.3, "field along c": -2.48, "mean": -9.72}, "equal_relaxation_times": {"field along a": -13.9, "field along c": 1.93, "mean": -8.6}}, "HSE06": {"equal_mean_free_paths": {"field along a": -23.2, "field along c": -13.6, "mean": -20.0}, "equal_relaxation_times": {"field along a": -18.4, "field along c": -9.0, "mean": -15.2}}}, "its_mean_for_equal_paths": {"sign": "All 4 methods with a value have it negative, though they share that assumption.", "range_across_methods_1e-10_m3_C": 12.0, "as_percent_of_their_mean_size": 110.0}, "from_that_mean": {"r²SCAN": {"sign": "as of electrons", "Hall_density_1e22_per_cm3": 0.775, "Hall_density_per_atom": 0.102, "Hall_mobility_for_each_nm_of_path_cm2_V_s": 2.26}, "PBEsol": {"sign": "as of electrons", "Hall_density_1e22_per_cm3": 0.784, "Hall_density_per_atom": 0.104, "Hall_mobility_for_each_nm_of_path_cm2_V_s": 2.26}, "LAK": {"sign": "as of electrons", "Hall_density_1e22_per_cm3": 0.642, "Hall_density_per_atom": 0.0848, "Hall_mobility_for_each_nm_of_path_cm2_V_s": 2.42}, "HSE06": {"sign": "as of electrons", "Hall_density_1e22_per_cm3": 0.312, "Hall_density_per_atom": 0.0412, "Hall_mobility_for_each_nm_of_path_cm2_V_s": 5.33}}, "by_band_in_r²SCAN_for_equal_paths": {"about": "The bands near the Fermi level, upwards in energy, but for those with next to no part. Two that a screw axis sticks together on a face of the zone count as one.", "bands": [{"percent_of_the_conductivity": 43.3, "part_of_the_mean_Hall_coefficient_1e-10_m3_C": 16.4}, {"percent_of_the_conductivity": 56.7, "part_of_the_mean_Hall_coefficient_1e-10_m3_C": -24.4}]}, "magnetoresistance": {"about": "The rise of the resistivity in a field, in % and to no finer than 0.001, for equal paths. It depends only on the field times the path. A mean is over fields and currents along x, y and z. These values have no lab check.", "transverse_mean": {"r²SCAN": {"100 T nm": 3.9, "1000 T nm": 120.0}, "PBEsol": {"100 T nm": 3.9, "1000 T nm": 110.0}, "LAK": {"100 T nm": 3.9, "1000 T nm": 120.0}, "HSE06": {"100 T nm": 3.5, "1000 T nm": 87.0}}, "longitudinal_mean": {"r²SCAN": {"100 T nm": 2.1, "1000 T nm": 37.0}, "PBEsol": {"100 T nm": 2.1, "1000 T nm": 36.0}, "LAK": {"100 T nm": 2.0, "1000 T nm": 33.0}, "HSE06": {"100 T nm": 2.3, "1000 T nm": 36.0}}, "in_r²SCAN_at_100_T_nm": {"field along x": {"current along x": 2.6, "current along y": 5.2, "current along z": 4.1}, "field along y": {"current along x": 5.2, "current along y": 2.6, "current along z": 4.1}, "field along z": {"current along x": 2.5, "current along y": 2.5, "current along z": 1.2}}}, "Fermi_surface": {"r²SCAN": {"rho_lambda_1e-16_ohm_m2": {"along a": 49.0, "along c": 23.0, "mean": 35.6}, "mean_speed_1e5_m_s": 3.74, "ballistic_conductance_1e15_S_m2": {"(0001)": 0.279, "(10-10)": 0.17, "(11-20)": 0.169, "(10-11)": 0.176}}, "PBEsol": {"rho_lambda_1e-16_ohm_m2": {"along a": 48.0, "along c": 23.0, "mean": 35.2}, "mean_speed_1e5_m_s": 3.54, "ballistic_conductance_1e15_S_m2": {"(0001)": 0.28, "(10-10)": 0.172, "(11-20)": 0.172, "(10-11)": 0.179}}, "LAK": {"rho_lambda_1e-16_ohm_m2": {"along a": 54.6, "along c": 26.2, "mean": 40.1}, "mean_speed_1e5_m_s": 3.69, "ballistic_conductance_1e15_S_m2": {"(0001)": 0.245, "(10-10)": 0.152, "(11-20)": 0.151, "(10-11)": 0.157}}, "HSE06": {"rho_lambda_1e-16_ohm_m2": {"along a": 44.2, "along c": 28.8, "mean": 37.5}, "mean_speed_1e5_m_s": 4.89, "ballistic_conductance_1e15_S_m2": {"(0001)": 0.236, "(10-10)": 0.18, "(11-20)": 0.18, "(10-11)": 0.183}}}, "at_0_K": {"Hall_coefficient_1e-10_m3_C": {"r²SCAN": {"equal_mean_free_paths": {"field along a": -16.0, "field along c": -0.322, "mean": -10.8}, "equal_relaxation_times": {"field along a": -11.0, "field along c": 6.72, "mean": -5.07}}, "LAK": {"equal_mean_free_paths": {"field along a": -15.8, "field along c": -1.1, "mean": -10.9}, "equal_relaxation_times": {"field along a": -15.4, "field along c": 4.63, "mean": -8.7}}}, "largest_change_of_a_component_with_finer_meshes_and_sheets_in_r²SCAN": {"equal_mean_free_paths": {"1e-10_m3_C": 0.047, "percent_of_the_largest_component": 0.3}, "equal_relaxation_times": {"1e-10_m3_C": 0.035, "percent_of_the_largest_component": 0.3}}}, "copper_calculated_likewise": {"Hall_coefficient_at_295_K_1e-10_m3_C": {"with_the_phonons'_scattering": {"r²SCAN": -0.399, "PBEsol": -0.389, "RPBE": -0.477}, "equal_mean_free_paths": {"r²SCAN": -0.357, "PBEsol": -0.358, "LAK": -0.35, "HSE06": -0.375}, "equal_relaxation_times": {"r²SCAN": -0.452, "PBEsol": -0.453, "LAK": -0.444, "HSE06": -0.472}}, "transverse_magnetoresistance_at_100_T_nm_percent": {"r²SCAN": 0.027, "PBEsol": 0.027, "LAK": 0.027, "HSE06": 0.028}}, "structure_in_r²SCAN": {"conventional_cell": {"lengths_A": [5.1013, 5.1013, 21.0939], "angles_deg": [90.0, 90.0, 120.0]}, "primitive_vectors_A": [[2.5507, 1.4726, 7.0313], [-2.5507, 1.4726, 7.0313], [0.0, -2.9452, 7.0313]], "fractional_sites": [["Ca", 0.0, 0.0, 0.0], ["Ca", 0.1451, 0.1451, 0.1451], ["Ca", 0.8549, 0.8549, 0.8549], ["Ni", 0.5, 0.5, 0.5], ["Ni", 0.5603, 0.0733, 0.5603], ["Ni", 0.5603, 0.5603, 0.0733], ["Ni", 0.0733, 0.5603, 0.5603], ["Ni", 0.4397, 0.9267, 0.4397], ["Ni", 0.9267, 0.4397, 0.4397], ["Ni", 0.4397, 0.4397, 0.9267], ["B", 0.3304, 0.3304, 0.3304], ["B", 0.6696, 0.6696, 0.6696]]}, "notes_on_the_results": {"doubts": ["In HSE06 the program warned of a possible lower state, with a gap or unpaired spins, though true metals can get that warning too. None was searched for.", "In r²SCAN its bands' parts of the mean Hall coefficient for equal paths nearly cancel, so unequal scattering could change even its sign.", "In r²SCAN its ρλ differs 2.1-fold between directions, so a polycrystal's Hall coefficient can lie far from this mean."]}, "run_times": ["r²SCAN relaxation of the crystal, with a search for lower electronic states, in our DFT code (12 atoms): 479 s on 32 vCPUs (Intel Xeon).", "r²SCAN Fermi sheets at 295 K, with their orbits in a magnetic field, in our DFT code (12 atoms): 268 s on 16 vCPUs (AMD EPYC).", "r²SCAN Fermi sheets at 0 K, with their orbits in a magnetic field, in our DFT code, 2 runs (12 atoms): 52 to 129 s each on 16 vCPUs (AMD EPYC, AMD EPYC 9755).", "PBEsol Fermi sheets at 295 K, with their orbits in a magnetic field, in our DFT code (12 atoms): 176 s on 16 vCPUs (Intel Xeon).", "LAK Fermi sheets at 295 K, with their orbits in a magnetic field, in our DFT code (12 atoms): 153 s on 16 vCPUs (AMD EPYC).", "LAK Fermi sheets at 0 K, with their orbits in a magnetic field, in our DFT code (12 atoms): 76 s on 16 vCPUs (Intel Xeon).", "HSE06 Fermi sheets at 295 K, with their orbits in a magnetic field, in our DFT code (12 atoms): 571 s on 16 vCPUs (Intel Xeon)."]}